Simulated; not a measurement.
{"formula": "ZrTiO4", "space_group": "C2/m", "property": "Bader charges", "method": {"name": "r²SCAN, with Bader's analysis of the density", "program": "our DFT code", "known_error": "In our tests on over 100 crystals, our DFT code's and VASP's mean charges of an element differed by 0.01 e in the median, and by about 0.3 e at most, in perchlorates, where our DFT code's match a calculation with all the electrons."}, "notes": ["Sites are numbered by element in the order of the structure's list, and are given only where an element's atoms differ by 0.05 e or more.", "A Bader charge is not an oxidation state: in a salt it's usually smaller, and in an alloy it also counts how the atoms share the space.", "Our own script averages the atoms' charges, and gives any maximum of the density on a bond between two like atoms of a non-metal or metalloid to those atoms.", "The remaining notes are on the crystal's structure and ground state.", "In a wide-gap oxide of Ti, V, Nb, Ta, Mo or W, the gap in r²SCAN is typically 0 to 15% below the measured edge of absorption, by our tests."], "values": {"mean_charges_e": {"Zr": 2.67, "Ti": 2.35, "O": -1.25}, "charges_of_unlike_sites_e": {"O1": -1.24, "O2": -1.19, "O3": -1.35, "O4": -1.24}, "mean_basin_volumes_Å3": {"Zr": 10.7, "Ti": 7.2, "O": 15.2}}, "structure": {"cell": {"a": 12.681, "b": 3.86, "c": 6.814, "beta": 106.54}, "sites": [["Zr", "4i", 0.1959, 0, 0.2757], ["Ti", "4i", 0.0961, 0, 0.7012], ["O", "4i", 0.0551, 0, 0.3692], ["O", "4i", 0.1338, 0, 0.9795], ["O", "4i", 0.2554, 0, 0.6459], ["O", "4i", 0.369, 0, 0.3059]], "relaxed_in": "r²SCAN", "starting_structure": "a calculated one from the Alexandria database"}, "ground_state": {"method": "r²SCAN", "program": "our DFT code", "energy_above_hull_meV_per_atom": 72, "magnetic_order": "none"}, "notes_on_the_results": {"notes": ["The remaining notes are on the crystal's structure and ground state.", "Another structure of this formula, one from Alexandria in space group P2/c, lies 67 meV per atom below the crystal."]}, "run_times": {"this_property": ["Our DFT code, r²SCAN single point with Bader charges (12 atoms, 240 k-points): 20 s on 4 vCPUs (AMD EPYC)."]}}